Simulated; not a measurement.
{"property": "XPS core-level shifts at a defect", "host": "α-quartz SiO₂", "formula": "SiO2", "space_group": "P3_221", "defect": "C on a site of O next to Zr on a site of Si", "symbol": "C_O–Zr_Si(+2)", "charge": 2, "series": ["Core-level shifts of Zr in α-quartz SiO₂", "Core-level shifts of the host's atoms around a guest on a site of O next to Zr on a site of Si in α-quartz SiO₂"], "method": "Every value is calculated by DFT, and not measured, in the plane-wave PAW program VASP 6.6.1. The cell has 144 sites, on a lattice from r²SCAN in our DFT code, with one mean-value k-point, a cutoff of 410 eV and the PAW files C, O, Si_GW and Zr_sv. The start is the lowest state of this charge in an earlier search of many sites, shapes and spins, in r²SCAN and HSE06. Its relaxation is in the meta-GGA r²SCAN, as a closed shell. That state's bonds, charges and core levels are used to choose at most three atoms, within 5.5 Å of the defect. On that structure, r²SCAN, the screened hybrid HSE06 and the GGA PBEsol give each one's binding energy as the difference of two total energies (ΔSCF), without and with a whole core hole. Its electron leaves the cell, the valence electrons relax, and the atoms and the other core electrons are held. The hole has no spin, and there is no spin–orbit coupling. Such an energy holds a constant of the PAW file, so only its shift is given, from a reference in the same supercell. Our own code aligns each cell with the perfect one by its far atoms' core levels, and takes out the potential of a charged defect's images, as Kumagai and Oba's point charges (Phys. Rev. B 89, 195205) in the crystal's calculated static permittivity. Bader charges are from critic2, with the smooth valence density summed in the whole density's basins, so they can differ from all-electron ones. The warm-ups start from neutral atoms' density, which in a charged cell draws a harmless warning from VASP's mixer (BRMIX).", "definitions": "A positive shift is to a higher binding energy. It's that between two peaks of one sample, with one Fermi level, in the limit of few defects. A defect that moves the Fermi level also moves all the peaks together, which isn't counted. A charged defect's own potential is counted, with no screening by free carriers or by a nearby defect of the other sign. The initial-state part is from the Kohn–Sham core level in the ground state, and the screening part is the rest, which is negative where the electrons screen the hole better than at the reference. The final state is the one that an SCF with a closed shell reached, and there are no satellites, widths or intensities. Few atoms lie beside a dilute defect, so a shift doesn't show that its peak could be seen. A small v is a vacancy.", "lab_check": "This method missed its lab check, whose mark was a mean miss of 25%. On 36 shifts of a host's atom with one or two known bonds changed, r²SCAN's mean miss was 0.63 eV, or 56% of the measured shifts' mean size (59% in HSE06 and 52% in PBEsol). Of the 34 that were measured at 0.3 eV or more, it gave 33 the right sign and 1 almost no shift, but it gave the smaller shift of Si–H in silicon the wrong sign. All are lines of O, C, Si, Ge or As, so no metal's line was checked, and none was measured at a lone defect in a bulk crystal. They are of the same bond at a surface, at an interface or in a film, where its strain, screening and charge differ. Our shift was too large in 13 of the 14 where our defect was charged (mostly O–H), and too small in 15 of the 22 where it was neutral. On 6 shifts between two forms of a guest, mostly in heavily doped or implanted samples, r²SCAN's mean miss was 2.55 eV (89%), with every sign right. Most of that miss is from two shifts in SiO₂ between forms of opposite charge, which it made about 2.5 times too large.", "known_error": "In our tests in r²SCAN, a cell about twice as large moved 35 shifts at 16 charged defects by a mean 0.02 eV (1.5% of their mean size) and at most 0.08, and 12 shifts at 6 neutral ones by a mean 0.04 eV (6%) and at most 0.15, at a deep defect in silicon. A cutoff of 600 eV with harder PAW files for the light elements moved 20 shifts by a mean 0.01 eV (0.7%). Like atoms' core levels in the perfect cells differ by up to 0.04 eV, and mostly by under 0.01, so a shift of under 0.1 eV means little. Searching 61 defects again, with three times the random moves, found a lower state at 7 of their 183 stable charges (4%).", "lines": [{"line": "C 1s", "atom": "C1", "which": "the defect's own C", "neighbours_in_r²SCAN": "1 O at 1.27 Å, 1 Si at 1.91 Å and 1 Zr at 2.24 Å", "Bader_charge_in_r²SCAN_e": -0.05, "against": "the line of C_Si(0) in the same crystal", "no_value": {"r²SCAN": "With the core hole, the far atoms feel about half of the usual charge or less, by a rough test of ours. So unless a filled defect level is only polarised, the valence band may have given the defect much of an electron, leaving a hole spread over the cell, whose energy this cell can't give."}}, {"line": "Zr 3d", "atom": "Zr2", "which": "the defect's own Zr", "neighbours_in_r²SCAN": "5 O at 1.88 to 2.57 Å and 1 C at 2.24 Å", "Bader_charge_in_r²SCAN_e": 2.52, "against": "the line of Zr_Si(0) in the same crystal", "shift_eV": {"r²SCAN": 2.14, "HSE06": 2.21, "PBEsol": 2.05}, "agreement_between_methods": "The three methods agree on the sign. They span 0.16 eV, or 8% of their mean size.", "parts_in_r²SCAN_eV": {"initial_state": 2.61, "screening": -0.47}, "alignment_and_images_included_in_r²SCAN_eV": 1.44, "reference_sites_in_r²SCAN": [{"neighbours": "4 O at 1.93 to 1.94 Å", "Bader_charge_e": 2.63}]}, {"line": "O 1s", "atom": "O3", "which": "the O whose bonds the defect changes most, or one of several such, which is on or near a site of its own, 1.3 Å from the nearest part of the defect", "neighbours_in_r²SCAN": "1 C at 1.27 Å and 1 Si at 1.73 Å", "Bader_charge_in_r²SCAN_e": -1.29, "against": "the line of O in the perfect crystal", "note": "With the hole the lowest empty level lies only 0.08 eV in PBEsol above the highest filled one, at this k-point, and the far atoms feel only part of the charge that they do of a hole in the perfect crystal (70% in PBEsol). So some charge may have fallen towards that hole, or another final state may lie close by, and this shift is less sure.", "shift_eV": {"r²SCAN": 3.47, "HSE06": 3.65, "PBEsol": 3.39}, "agreement_between_methods": "The three methods agree on the sign. They span 0.26 eV, or 7% of their mean size.", "parts_in_r²SCAN_eV": {"initial_state": 4.23, "screening": -0.76}, "alignment_and_images_included_in_r²SCAN_eV": 1.5, "reference_sites_in_r²SCAN": [{"neighbours": "2 Si at 1.61 to 1.62 Å", "Bader_charge_e": -1.62}]}], "structure_in_r²SCAN": {"shape": "One C lies 0.82 Å from a 2-fold site of O, with 1 O at 1.27 Å, 1 Si at 1.91 Å and 1 Zr at 2.24 Å. One Zr lies between the sites, with 5 O at 1.88 to 2.57 Å and 1 C at 2.24 Å. A 4-fold site of Si is empty, 1.40 Å from the C and 1.71 Å from the Zr. Those two atoms are 2.24 Å apart.", "largest_force_eV_per_Å": 0.02, "triplet_above_the_closed_shell_at_this_structure_and_k_point_eV": 0.58, "nearest_and_most_shifted_atoms": {"columns": "atom, x, y and z (Å from the defect's middle), Bader charge (e), and initial-state shift (eV; C 1s, O 1s, Si 2p and Zr 3d) from its own site in the perfect crystal, or for one of the defect's own atoms from its reference", "rows": ["C1 0.262 -1.061 0.179 -0.05 -2.34", "Zr2 -0.843 0.765 -0.506 +2.52 +2.61", "O3 1.047 -0.881 1.166 -1.29 +4.23", "O4 0.949 1.074 -1.210 -1.38 +1.63", "O5 -0.576 1.677 1.120 -1.37 +1.61", "Si6 -0.175 -2.255 -1.245 +3.11 +2.03", "O7 -1.438 2.240 -2.148 -1.60 +2.91", "O8 -3.148 1.048 -0.769 -1.60 +2.97", "O9 -1.363 -1.278 -1.978 -1.61 +2.85", "Si10 1.975 -1.974 2.135 +3.22 +2.04", "O11 1.081 -2.344 -2.205 -1.60 +1.91", "O12 2.098 -3.140 1.069 -1.61 +1.59", "Si13 -2.938 2.540 -1.492 +3.21 +2.30", "O14 -0.849 -3.634 -0.826 -1.60 +1.88", "O15 -1.371 -1.445 2.777 -1.61 +1.47", "Si16 1.889 2.360 -1.587 +3.22 +1.32", "Si17 -4.250 0.371 0.331 +3.23 +2.02"]}, "references": {"C_Si(0)": "One C lies on a 4-fold site of Si, with 4 O at 1.39 to 1.40 Å.", "Zr_Si(0)": "One Zr lies on a 4-fold site of Si, with 4 O at 1.93 to 1.94 Å."}, "primitive_cell_Å": ["4.9192 0.0000 0.0000", "-2.4596 4.2602 0.0000", "0.0000 0.0000 5.4160"], "supercell_matrix": [[-2, 1, 0], [-2, -3, 0], [2, 1, 2]], "nearest_image_Å": 13}, "run_times": ["r²SCAN relaxation in VASP, with core levels and a triplet's single point, 3 runs (144 atoms): 675 to 1,239 s each on 16 vCPUs (AMD EPYC, Intel Xeon).", "r²SCAN relaxation of the perfect cell in VASP, with core levels and Bader charges (144 atoms): 271 s on 16 vCPUs (Intel Xeon).", "r²SCAN single point in VASP, and its Bader charges in critic2, 4 runs (144 atoms): 148 to 196 s each on 16 vCPUs (AMD EPYC, Intel Xeon).", "r²SCAN single points without a core hole and with each, in VASP, from a semilocal warm-up, 4 runs (144 atoms): 248 to 1,502 s each on 16 vCPUs (AMD EPYC).", "HSE06 single point without a core hole, in VASP, from a semilocal warm-up, 3 runs (144 atoms): 608 to 999 s each on 16 vCPUs (AMD EPYC).", "HSE06 single point with a core hole, in VASP, from a semilocal warm-up, 4 runs (144 atoms): 900 to 1,044 s each on 16 vCPUs (AMD EPYC, Intel Xeon).", "PBEsol single points without a core hole and with each, in VASP, from a semilocal warm-up, 3 runs (144 atoms): 157 to 937 s each on 16 vCPUs (AMD EPYC).", "PBEsol single point without a core hole, in VASP, from a semilocal warm-up (144 atoms): 74 s on 16 vCPUs (Intel Xeon)."]}